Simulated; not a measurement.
{"series": "A molecule breaks one of a surface atom's bonds (the proton's relay: none; the surface: β-Si₃N₄(0001) with 6.0 Si–H and 6.0 NH per nm²; the site: 1; the bond: to H; the atom's end groups: H; the atom's bonds to the solid: 3)", "what_changes": "the etchant", "about": "These values are gathered from the members' own records, and the series may have further members that aren't given here. A pair of members is compared in the methods that have both. The methods disagree on it if two put it in opposite orders, each by more than any stated margin, and it's otherwise too close to tell if one is within that margin. Signs are counted likewise. A percentage is null where the mean size is within the margin. Agreement between methods doesn't show that they're right.", "quantities": [{"quantity": "the barrier from the lowest earlier minimum on the surface to the saddle, in eV", "methods_and_checks": ["Plane-wave PAW DFT on slabs in VASP 6.6.1, with no zero-point terms. A learned potential proposed the structures, r²SCAN+rVV10 converged them, and any other method is a single point on those. Where 17 saddles from the same search were set against experiments, mostly for small molecules on silicon and metals, r²SCAN+rVV10's energy from the gas was off by 0.38 eV on average (70% of their mean size), and too low in 16. Against seven measured activation energies of eliminations from silanes, halodisilanes and germanes in the gas, r²SCAN+rVV10 with zero-point terms was off by 0.18 eV on average (8%), and missed our mark on the changes between like reactions (0.28 eV off, or about 100% of their mean size). On those molecules ωB97M-V (7%) and CCSD(T) (5%) met our marks. The highest step of one atom's removal didn't predict the measured activation energies of eight whole etches of Si and SiO₂, and missed our mark. Three of those, all by halogens or their atoms, had a stage for which no path to a stable product was found, and the other five were off by 0.8 eV on average (about 80%). These checks, and any counts of repeated searches, are from calculations in our DFT code, another code. The quickest 26 of 28 steps that were searched afresh in both codes had the same sort of outcome, though in one a search found only a part of the path. Their r²SCAN+rVV10 barriers and other energies differed by a mean 0.018 eV (under 2%), and by at most 0.05 eV but for two reaction energies (0.13 and 0.28 eV), whose searches probably found different products. The other 2 weren't compared. RPBE has no dispersion term, so can put a state that dispersion binds, as it does a large adsorbed molecule, far too high. The methods' agreement is therefore also counted without it. A value “on a cluster” is a hybrid's on the slab, corrected to the named method on a cluster that is cut from it, and so isn't independent of that hybrid's."], "members": [{"member": "HCl", "note": "Its own record lists a doubt. In its adsorbed complex a proton is shared or has passed to a base.", "r²SCAN+rVV10": 1.62, "CCSD(T) on a cluster": 1.76, "HSE06-D3(BJ)": 1.69, "rev-vdW-DF2": 1.59, "RPBE": 1.43, "ωB97M-V on a cluster": 1.73}, {"member": "HF", "note": "Its own record lists a doubt.", "r²SCAN+rVV10": 1.61, "CCSD(T) on a cluster": 1.85, "HSE06-D3(BJ)": 1.69, "rev-vdW-DF2": 1.56, "RPBE": 1.55, "ωB97M-V on a cluster": 1.73}, {"member": "H₂O", "note": "Its own record lists a doubt.", "r²SCAN+rVV10": 1.72, "CCSD(T) on a cluster": 1.93, "HSE06-D3(BJ)": 1.79, "rev-vdW-DF2": 1.67, "RPBE": 1.84, "ωB97M-V on a cluster": 1.83}], "agreement": {"margin": 0.03, "all methods but CCSD(T) on a cluster and RPBE and ωB97M-V on a cluster": {"on_each_member's_sign": {"agree": 3, "disagree": 0}, "on_each_pair's_order": {"agree": 2, "disagree": 0, "too_close_to_tell": 1}}, "all methods": {"on_each_member's_sign": {"agree": 3, "disagree": 0}, "on_each_pair's_order": {"agree": 2, "disagree": 0, "too_close_to_tell": 1}}, "HSE06-D3(BJ) against r²SCAN+rVV10": {"on_each_member's_sign": {"agree": 3, "disagree": 0}, "on_each_pair's_order": {"agree": 2, "disagree": 0, "too_close_to_tell": 1}, "mean_difference": 0.0733, "mean_absolute_difference_as_percent_of_the_mean_size": 4.4, "mean_absolute_difference_in_changes_between_members_as_percent_of_their_mean_size": 9.1}, "rev-vdW-DF2 against r²SCAN+rVV10": {"on_each_member's_sign": {"agree": 3, "disagree": 0}, "on_each_pair's_order": {"agree": 2, "disagree": 0, "too_close_to_tell": 1}, "mean_difference": -0.0433, "mean_absolute_difference_as_percent_of_the_mean_size": 2.6, "mean_absolute_difference_in_changes_between_members_as_percent_of_their_mean_size": 18.2}, "CCSD(T) on a cluster against r²SCAN+rVV10": {"on_each_member's_sign": {"agree": 3, "disagree": 0}, "on_each_pair's_order": {"agree": 2, "disagree": 0, "too_close_to_tell": 1}, "mean_difference": 0.197, "mean_absolute_difference_as_percent_of_the_mean_size": 11.9, "mean_absolute_difference_in_changes_between_members_as_percent_of_their_mean_size": 90.9}, "RPBE against r²SCAN+rVV10": {"on_each_member's_sign": {"agree": 3, "disagree": 0}, "on_each_pair's_order": {"agree": 2, "disagree": 0, "too_close_to_tell": 1}, "mean_difference": -0.0433, "mean_absolute_difference_as_percent_of_the_mean_size": 7.5, "mean_absolute_difference_in_changes_between_members_as_percent_of_their_mean_size": 281.8}, "ωB97M-V on a cluster against r²SCAN+rVV10": {"on_each_member's_sign": {"agree": 3, "disagree": 0}, "on_each_pair's_order": {"agree": 2, "disagree": 0, "too_close_to_tell": 1}, "mean_difference": 0.113, "mean_absolute_difference_as_percent_of_the_mean_size": 6.9, "mean_absolute_difference_in_changes_between_members_as_percent_of_their_mean_size": 9.1}}}, {"quantity": "the largest rise on the whole way from the reactants to the products, any desorption included, in eV", "methods_and_checks": ["Plane-wave PAW DFT on slabs in VASP 6.6.1, with no zero-point terms. A learned potential proposed the structures, r²SCAN+rVV10 converged them, and any other method is a single point on those. Where 17 saddles from the same search were set against experiments, mostly for small molecules on silicon and metals, r²SCAN+rVV10's energy from the gas was off by 0.38 eV on average (70% of their mean size), and too low in 16. Against seven measured activation energies of eliminations from silanes, halodisilanes and germanes in the gas, r²SCAN+rVV10 with zero-point terms was off by 0.18 eV on average (8%), and missed our mark on the changes between like reactions (0.28 eV off, or about 100% of their mean size). On those molecules ωB97M-V (7%) and CCSD(T) (5%) met our marks. The highest step of one atom's removal didn't predict the measured activation energies of eight whole etches of Si and SiO₂, and missed our mark. Three of those, all by halogens or their atoms, had a stage for which no path to a stable product was found, and the other five were off by 0.8 eV on average (about 80%). These checks, and any counts of repeated searches, are from calculations in our DFT code, another code. The quickest 26 of 28 steps that were searched afresh in both codes had the same sort of outcome, though in one a search found only a part of the path. Their r²SCAN+rVV10 barriers and other energies differed by a mean 0.018 eV (under 2%), and by at most 0.05 eV but for two reaction energies (0.13 and 0.28 eV), whose searches probably found different products. The other 2 weren't compared. RPBE has no dispersion term, so can put a state that dispersion binds, as it does a large adsorbed molecule, far too high. The methods' agreement is therefore also counted without it. A value “on a cluster” is a hybrid's on the slab, corrected to the named method on a cluster that is cut from it, and so isn't independent of that hybrid's."], "members": [{"member": "HCl", "note": "Its own record lists a doubt. In its adsorbed complex a proton is shared or has passed to a base.", "r²SCAN+rVV10": 1.62, "CCSD(T) on a cluster": 1.76, "HSE06-D3(BJ)": 1.69, "rev-vdW-DF2": 1.59, "RPBE": 1.52, "ωB97M-V on a cluster": 1.73}, {"member": "HF", "note": "Its own record lists a doubt.", "r²SCAN+rVV10": 1.61, "CCSD(T) on a cluster": 1.85, "HSE06-D3(BJ)": 1.69, "rev-vdW-DF2": 1.56, "RPBE": 1.55, "ωB97M-V on a cluster": 1.73}, {"member": "H₂O", "note": "Its own record lists a doubt.", "r²SCAN+rVV10": 1.72, "CCSD(T) on a cluster": 1.93, "HSE06-D3(BJ)": 1.79, "rev-vdW-DF2": 1.67, "RPBE": 1.88, "ωB97M-V on a cluster": 1.83}], "agreement": {"margin": 0.03, "all methods but CCSD(T) on a cluster and RPBE and ωB97M-V on a cluster": {"on_each_member's_sign": {"agree": 3, "disagree": 0}, "on_each_pair's_order": {"agree": 2, "disagree": 0, "too_close_to_tell": 1}}, "all methods": {"on_each_member's_sign": {"agree": 3, "disagree": 0}, "on_each_pair's_order": {"agree": 2, "disagree": 0, "too_close_to_tell": 1}}, "HSE06-D3(BJ) against r²SCAN+rVV10": {"on_each_member's_sign": {"agree": 3, "disagree": 0}, "on_each_pair's_order": {"agree": 2, "disagree": 0, "too_close_to_tell": 1}, "mean_difference": 0.0733, "mean_absolute_difference_as_percent_of_the_mean_size": 4.4, "mean_absolute_difference_in_changes_between_members_as_percent_of_their_mean_size": 9.1}, "rev-vdW-DF2 against r²SCAN+rVV10": {"on_each_member's_sign": {"agree": 3, "disagree": 0}, "on_each_pair's_order": {"agree": 2, "disagree": 0, "too_close_to_tell": 1}, "mean_difference": -0.0433, "mean_absolute_difference_as_percent_of_the_mean_size": 2.6, "mean_absolute_difference_in_changes_between_members_as_percent_of_their_mean_size": 18.2}, "CCSD(T) on a cluster against r²SCAN+rVV10": {"on_each_member's_sign": {"agree": 3, "disagree": 0}, "on_each_pair's_order": {"agree": 2, "disagree": 0, "too_close_to_tell": 1}, "mean_difference": 0.197, "mean_absolute_difference_as_percent_of_the_mean_size": 11.9, "mean_absolute_difference_in_changes_between_members_as_percent_of_their_mean_size": 90.9}, "RPBE against r²SCAN+rVV10": {"on_each_member's_sign": {"agree": 3, "disagree": 0}, "on_each_pair's_order": {"agree": 2, "disagree": 0, "too_close_to_tell": 1}, "mean_difference": 0.0, "mean_absolute_difference_as_percent_of_the_mean_size": 6.5, "mean_absolute_difference_in_changes_between_members_as_percent_of_their_mean_size": 236.4}, "ωB97M-V on a cluster against r²SCAN+rVV10": {"on_each_member's_sign": {"agree": 3, "disagree": 0}, "on_each_pair's_order": {"agree": 2, "disagree": 0, "too_close_to_tell": 1}, "mean_difference": 0.113, "mean_absolute_difference_as_percent_of_the_mean_size": 6.9, "mean_absolute_difference_in_changes_between_members_as_percent_of_their_mean_size": 9.1}}}, {"quantity": "the saddle's energy from the gas, in eV", "methods_and_checks": ["Plane-wave PAW DFT on slabs in VASP 6.6.1, with no zero-point terms. A learned potential proposed the structures, r²SCAN+rVV10 converged them, and any other method is a single point on those. Where 17 saddles from the same search were set against experiments, mostly for small molecules on silicon and metals, r²SCAN+rVV10's energy from the gas was off by 0.38 eV on average (70% of their mean size), and too low in 16. Against seven measured activation energies of eliminations from silanes, halodisilanes and germanes in the gas, r²SCAN+rVV10 with zero-point terms was off by 0.18 eV on average (8%), and missed our mark on the changes between like reactions (0.28 eV off, or about 100% of their mean size). On those molecules ωB97M-V (7%) and CCSD(T) (5%) met our marks. The highest step of one atom's removal didn't predict the measured activation energies of eight whole etches of Si and SiO₂, and missed our mark. Three of those, all by halogens or their atoms, had a stage for which no path to a stable product was found, and the other five were off by 0.8 eV on average (about 80%). These checks, and any counts of repeated searches, are from calculations in our DFT code, another code. The quickest 26 of 28 steps that were searched afresh in both codes had the same sort of outcome, though in one a search found only a part of the path. Their r²SCAN+rVV10 barriers and other energies differed by a mean 0.018 eV (under 2%), and by at most 0.05 eV but for two reaction energies (0.13 and 0.28 eV), whose searches probably found different products. The other 2 weren't compared. RPBE has no dispersion term, so can put a state that dispersion binds, as it does a large adsorbed molecule, far too high. The methods' agreement is therefore also counted without it. A value “on a cluster” is a hybrid's on the slab, corrected to the named method on a cluster that is cut from it, and so isn't independent of that hybrid's."], "members": [{"member": "HCl", "note": "Its own record lists a doubt. In its adsorbed complex a proton is shared or has passed to a base.", "r²SCAN+rVV10": 1.13, "CCSD(T) on a cluster": 1.41, "HSE06-D3(BJ)": 1.15, "rev-vdW-DF2": 1.1, "RPBE": 1.52, "ωB97M-V on a cluster": 1.3}, {"member": "HF", "note": "Its own record lists a doubt.", "r²SCAN+rVV10": 1.09, "CCSD(T) on a cluster": 1.42, "HSE06-D3(BJ)": 1.23, "rev-vdW-DF2": 1.08, "RPBE": 1.41, "ωB97M-V on a cluster": 1.27}, {"member": "H₂O", "note": "Its own record lists a doubt.", "r²SCAN+rVV10": 1.3, "CCSD(T) on a cluster": 1.57, "HSE06-D3(BJ)": 1.41, "rev-vdW-DF2": 1.3, "RPBE": 1.88, "ωB97M-V on a cluster": 1.46}], "agreement": {"margin": 0.03, "all methods but CCSD(T) on a cluster and RPBE and ωB97M-V on a cluster": {"on_each_member's_sign": {"agree": 3, "disagree": 0}, "on_each_pair's_order": {"agree": 2, "disagree": 1}}, "all methods": {"on_each_member's_sign": {"agree": 3, "disagree": 0}, "on_each_pair's_order": {"agree": 2, "disagree": 1}}, "HSE06-D3(BJ) against r²SCAN+rVV10": {"on_each_member's_sign": {"agree": 3, "disagree": 0}, "on_each_pair's_order": {"agree": 2, "disagree": 1}, "mean_difference": 0.09, "mean_absolute_difference_as_percent_of_the_mean_size": 7.7, "mean_absolute_difference_in_changes_between_members_as_percent_of_their_mean_size": 57.1}, "rev-vdW-DF2 against r²SCAN+rVV10": {"on_each_member's_sign": {"agree": 3, "disagree": 0}, "on_each_pair's_order": {"agree": 2, "disagree": 0, "too_close_to_tell": 1}, "mean_difference": -0.0133, "mean_absolute_difference_as_percent_of_the_mean_size": 1.1, "mean_absolute_difference_in_changes_between_members_as_percent_of_their_mean_size": 14.3}, "CCSD(T) on a cluster against r²SCAN+rVV10": {"on_each_member's_sign": {"agree": 3, "disagree": 0}, "on_each_pair's_order": {"agree": 2, "disagree": 0, "too_close_to_tell": 1}, "mean_difference": 0.293, "mean_absolute_difference_as_percent_of_the_mean_size": 25.0, "mean_absolute_difference_in_changes_between_members_as_percent_of_their_mean_size": 28.6}, "RPBE against r²SCAN+rVV10": {"on_each_member's_sign": {"agree": 3, "disagree": 0}, "on_each_pair's_order": {"agree": 3, "disagree": 0}, "mean_difference": 0.43, "mean_absolute_difference_as_percent_of_the_mean_size": 36.6, "mean_absolute_difference_in_changes_between_members_as_percent_of_their_mean_size": 123.8}, "ωB97M-V on a cluster against r²SCAN+rVV10": {"on_each_member's_sign": {"agree": 3, "disagree": 0}, "on_each_pair's_order": {"agree": 2, "disagree": 0, "too_close_to_tell": 1}, "mean_difference": 0.17, "mean_absolute_difference_as_percent_of_the_mean_size": 14.5, "mean_absolute_difference_in_changes_between_members_as_percent_of_their_mean_size": 9.5}}}, {"quantity": "the adsorption energy, in eV", "methods_and_checks": ["Plane-wave PAW DFT on slabs in VASP 6.6.1, with no zero-point terms. A learned potential proposed the structures, r²SCAN+rVV10 converged them, and any other method is a single point on those. Where 17 saddles from the same search were set against experiments, mostly for small molecules on silicon and metals, r²SCAN+rVV10's energy from the gas was off by 0.38 eV on average (70% of their mean size), and too low in 16. Against seven measured activation energies of eliminations from silanes, halodisilanes and germanes in the gas, r²SCAN+rVV10 with zero-point terms was off by 0.18 eV on average (8%), and missed our mark on the changes between like reactions (0.28 eV off, or about 100% of their mean size). On those molecules ωB97M-V (7%) and CCSD(T) (5%) met our marks. The highest step of one atom's removal didn't predict the measured activation energies of eight whole etches of Si and SiO₂, and missed our mark. Three of those, all by halogens or their atoms, had a stage for which no path to a stable product was found, and the other five were off by 0.8 eV on average (about 80%). These checks, and any counts of repeated searches, are from calculations in our DFT code, another code. The quickest 26 of 28 steps that were searched afresh in both codes had the same sort of outcome, though in one a search found only a part of the path. Their r²SCAN+rVV10 barriers and other energies differed by a mean 0.018 eV (under 2%), and by at most 0.05 eV but for two reaction energies (0.13 and 0.28 eV), whose searches probably found different products. The other 2 weren't compared. RPBE has no dispersion term, so can put a state that dispersion binds, as it does a large adsorbed molecule, far too high. The methods' agreement is therefore also counted without it. A value “on a cluster” is a hybrid's on the slab, corrected to the named method on a cluster that is cut from it, and so isn't independent of that hybrid's."], "members": [{"member": "HCl", "note": "Its own record lists a doubt. In its adsorbed complex a proton is shared or has passed to a base.", "r²SCAN+rVV10": -0.49, "CCSD(T) on a cluster": -0.36, "HSE06-D3(BJ)": -0.54, "rev-vdW-DF2": -0.49, "RPBE": 0.08, "ωB97M-V on a cluster": -0.43}, {"member": "HF", "note": "Its own record lists a doubt.", "r²SCAN+rVV10": -0.52, "CCSD(T) on a cluster": -0.43, "HSE06-D3(BJ)": -0.46, "rev-vdW-DF2": -0.48, "RPBE": -0.13, "ωB97M-V on a cluster": -0.46}, {"member": "H₂O", "note": "Its own record lists a doubt.", "r²SCAN+rVV10": -0.42, "CCSD(T) on a cluster": -0.36, "HSE06-D3(BJ)": -0.38, "rev-vdW-DF2": -0.37, "RPBE": 0.04, "ωB97M-V on a cluster": -0.37}], "agreement": {"margin": 0.03, "all methods but CCSD(T) on a cluster and RPBE and ωB97M-V on a cluster": {"on_each_member's_sign": {"agree": 3, "disagree": 0}, "on_each_pair's_order": {"agree": 2, "disagree": 0, "too_close_to_tell": 1}}, "all methods": {"on_each_member's_sign": {"agree": 1, "disagree": 2}, "on_each_pair's_order": {"agree": 1, "disagree": 2}}, "HSE06-D3(BJ) against r²SCAN+rVV10": {"on_each_member's_sign": {"agree": 3, "disagree": 0}, "on_each_pair's_order": {"agree": 2, "disagree": 0, "too_close_to_tell": 1}, "mean_difference": 0.0167, "mean_absolute_difference_as_percent_of_the_mean_size": 10.5, "mean_absolute_difference_in_changes_between_members_as_percent_of_their_mean_size": 110.0}, "rev-vdW-DF2 against r²SCAN+rVV10": {"on_each_member's_sign": {"agree": 3, "disagree": 0}, "on_each_pair's_order": {"agree": 2, "disagree": 0, "too_close_to_tell": 1}, "mean_difference": 0.03, "mean_absolute_difference_as_percent_of_the_mean_size": 6.3, "mean_absolute_difference_in_changes_between_members_as_percent_of_their_mean_size": 50.0}, "CCSD(T) on a cluster against r²SCAN+rVV10": {"on_each_member's_sign": {"agree": 3, "disagree": 0}, "on_each_pair's_order": {"agree": 1, "disagree": 0, "too_close_to_tell": 2}, "mean_difference": 0.0933, "mean_absolute_difference_as_percent_of_the_mean_size": 19.6, "mean_absolute_difference_in_changes_between_members_as_percent_of_their_mean_size": 70.0}, "RPBE against r²SCAN+rVV10": {"on_each_member's_sign": {"agree": 1, "disagree": 2}, "on_each_pair's_order": {"agree": 1, "disagree": 1, "too_close_to_tell": 1}, "mean_difference": 0.473, "mean_absolute_difference_as_percent_of_the_mean_size": 99.3, "mean_absolute_difference_in_changes_between_members_as_percent_of_their_mean_size": 180.0}, "ωB97M-V on a cluster against r²SCAN+rVV10": {"on_each_member's_sign": {"agree": 3, "disagree": 0}, "on_each_pair's_order": {"agree": 2, "disagree": 0, "too_close_to_tell": 1}, "mean_difference": 0.0567, "mean_absolute_difference_as_percent_of_the_mean_size": 11.9, "mean_absolute_difference_in_changes_between_members_as_percent_of_their_mean_size": 10.0}}}, {"quantity": "the reaction energy, in eV", "methods_and_checks": ["Plane-wave PAW DFT on slabs in VASP 6.6.1, with no zero-point terms. A learned potential proposed the structures, r²SCAN+rVV10 converged them, and any other method is a single point on those. Where 17 saddles from the same search were set against experiments, mostly for small molecules on silicon and metals, r²SCAN+rVV10's energy from the gas was off by 0.38 eV on average (70% of their mean size), and too low in 16. Against seven measured activation energies of eliminations from silanes, halodisilanes and germanes in the gas, r²SCAN+rVV10 with zero-point terms was off by 0.18 eV on average (8%), and missed our mark on the changes between like reactions (0.28 eV off, or about 100% of their mean size). On those molecules ωB97M-V (7%) and CCSD(T) (5%) met our marks. The highest step of one atom's removal didn't predict the measured activation energies of eight whole etches of Si and SiO₂, and missed our mark. Three of those, all by halogens or their atoms, had a stage for which no path to a stable product was found, and the other five were off by 0.8 eV on average (about 80%). These checks, and any counts of repeated searches, are from calculations in our DFT code, another code. The quickest 26 of 28 steps that were searched afresh in both codes had the same sort of outcome, though in one a search found only a part of the path. Their r²SCAN+rVV10 barriers and other energies differed by a mean 0.018 eV (under 2%), and by at most 0.05 eV but for two reaction energies (0.13 and 0.28 eV), whose searches probably found different products. The other 2 weren't compared. RPBE has no dispersion term, so can put a state that dispersion binds, as it does a large adsorbed molecule, far too high. The methods' agreement is therefore also counted without it. A value “on a cluster” is a hybrid's on the slab, corrected to the named method on a cluster that is cut from it, and so isn't independent of that hybrid's."], "members": [{"member": "HCl", "note": "Its own record lists a doubt. In its adsorbed complex a proton is shared or has passed to a base.", "r²SCAN+rVV10": -0.98, "CCSD(T) on a cluster": -0.94, "HSE06-D3(BJ)": -0.95, "rev-vdW-DF2": -0.94, "RPBE": -0.62, "ωB97M-V on a cluster": -0.97}, {"member": "HF", "note": "Its own record lists a doubt.", "r²SCAN+rVV10": -1.62, "CCSD(T) on a cluster": -1.52, "HSE06-D3(BJ)": -1.42, "rev-vdW-DF2": -1.49, "RPBE": -1.31, "ωB97M-V on a cluster": -1.52}, {"member": "H₂O", "note": "Its own record lists a doubt. It's to the lowest product found. The path's own is -1.09 eV in r²SCAN+rVV10.", "r²SCAN+rVV10": -1.21, "HSE06-D3(BJ)": -1.06, "rev-vdW-DF2": -1.12, "RPBE": -0.84}], "agreement": {"margin": 0.03, "all methods but CCSD(T) on a cluster and RPBE and ωB97M-V on a cluster": {"on_each_member's_sign": {"agree": 3, "disagree": 0}, "on_each_pair's_order": {"agree": 3, "disagree": 0}}, "all methods": {"on_each_member's_sign": {"agree": 3, "disagree": 0}, "on_each_pair's_order": {"agree": 3, "disagree": 0}}, "HSE06-D3(BJ) against r²SCAN+rVV10": {"on_each_member's_sign": {"agree": 3, "disagree": 0}, "on_each_pair's_order": {"agree": 3, "disagree": 0}, "mean_difference": 0.127, "mean_absolute_difference_as_percent_of_the_mean_size": 10.0, "mean_absolute_difference_in_changes_between_members_as_percent_of_their_mean_size": 26.6}, "rev-vdW-DF2 against r²SCAN+rVV10": {"on_each_member's_sign": {"agree": 3, "disagree": 0}, "on_each_pair's_order": {"agree": 3, "disagree": 0}, "mean_difference": 0.0867, "mean_absolute_difference_as_percent_of_the_mean_size": 6.8, "mean_absolute_difference_in_changes_between_members_as_percent_of_their_mean_size": 14.1}, "RPBE against r²SCAN+rVV10": {"on_each_member's_sign": {"agree": 3, "disagree": 0}, "on_each_pair's_order": {"agree": 3, "disagree": 0}, "mean_difference": 0.347, "mean_absolute_difference_as_percent_of_the_mean_size": 27.3, "mean_absolute_difference_in_changes_between_members_as_percent_of_their_mean_size": 9.4}, "CCSD(T) on a cluster against r²SCAN+rVV10": {"on_each_member's_sign": {"agree": 2, "disagree": 0}, "on_each_pair's_order": {"agree": 1, "disagree": 0}, "mean_difference": 0.07, "mean_absolute_difference_as_percent_of_the_mean_size": 5.4, "mean_absolute_difference_in_changes_between_members_as_percent_of_their_mean_size": 9.4}, "ωB97M-V on a cluster against r²SCAN+rVV10": {"on_each_member's_sign": {"agree": 2, "disagree": 0}, "on_each_pair's_order": {"agree": 1, "disagree": 0}, "mean_difference": 0.055, "mean_absolute_difference_as_percent_of_the_mean_size": 4.2, "mean_absolute_difference_in_changes_between_members_as_percent_of_their_mean_size": 14.1}}}]}